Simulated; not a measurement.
{"what": "The passage of one Rh atom through monolayer 1T-ZrS₂ with one S vacancy in the upper face.", "series": ["Metals through monolayer 1T-ZrS₂ with one S vacancy in the upper face (the metal changes)", "Rh through openings in monolayer 1T-ZrS₂ (the opening changes)", "Rh through sheets with one chalcogen vacancy in the upper face (the sheet changes)"], "method": "Plane-wave PAW DFT in our DFT code, with a smooth cutoff about 450 eV, Gaussian smearing of 0.01 eV, a dipole correction and a search for lower electronic states at each minimum and top. Structures, and every value that names no other method, are from r²SCAN+rVV10 on Γ alone, at its own lattice constant. The values of HSE06+rVV10, rev-vdW-DF2, RPBE are single points at those structures, and not their own minima or saddles. HSE06's rVV10 has our DFT code's own fitted damping. RPBE has no dispersion. Each value under energies includes the change that r²SCAN+rVV10 gave on a Γ-centred 3×3 k-mesh. The periodic cell is neutral, with one guest, and the sheet free-standing, with no substrate, metal film or field. Energies are static, with no zero-point or thermal terms, and with collinear spin and no spin–orbit coupling.", "search": "The learned potential PET-MAD-S 1.6 proposed the structures: it dropped the atom on up to ten spots of each face (or of one, where they're alike) and put it at 16 random places in the sheet, all within 2.7 Å of the defect's middle, and relaxed 15 ways through, of which 2 had their minima relaxed in DFT. The minima and tops given here were then relaxed in r²SCAN+rVV10, with every atom free and the cell fixed, the tops by a climbing elastic band. The atom was also dropped into the widest channel in r²SCAN+rVV10 itself. The path is the lowest over all those hops, which may be joined through copies by symmetry. Hops that looked far lower than the highest weren't climbed. No path was tried on which the atom stays behind in place of one of the sheet's, so a lower route may exist.", "lab_check": "The barriers are unchecked, as we found no measured one for a metal's passage through a known opening. Against related measurements, mostly on supported sheets or bulk crystals, r²SCAN+rVV10 missed two of our marks. Taking a top under the free atom's energy plus 0.3 eV as passable, it gave 4 of 5 reported outcomes (3 of them inferred with DFT's help), but not the only one that was blocked, Au at bilayer silica. For K on graphene it gave a binding 46% (0.46 eV) stronger, and a height just over 7% lower, than those on graphite, against marks of 25% and 7%. It met our marks on 6 bond lengths in graphene's holes (1.2% off on average; 4 are EXAFS fits of N-doped carbon powders) and on adatoms' sites and magnetism (5 of 6 right, but not Co's site).", "known_errors": "The search can miss a lower path or minimum. A second one, with other random starts and twice the effort, moved 5 of 58 random cases' barriers by over 0.1 eV: one down by 0.4 eV (53%), and four up by 8 to 14%. Another learned potential led DFT to a barrier over 0.1 eV lower in 2 of 27 (by 4 to 5%), and to such a deeper minimum in 1 of 28 (by 7% of its binding). Cells about twice as large moved 10 barriers by 0.05 eV on average (1.5% of their mean, but 45% of the smallest), and their binding energies by up to 7%, though the cases that depend most on the k-mesh weren't among them. In 4 cases VASP, on the same structures, differed by up to 0.02 eV in the barrier (at most 8%) and up to 0.13 eV in the binding energy (29% of that one).", "definitions": "A minimum counts if the guest has pulled none of the sheet's atoms from its place and lies within 3.5 Å of the defect's axis, or else only where no other was found. A landing is the lowest such one that an atom dropped from that side relaxed into, which can lie within the sheet, or at which the proposed paths stopped at over 1.9 Å from the middle on that side, if the way from there has the same top. A barrier is the path's top over that landing, so it leaves out the energy to get away again afterwards. The binding energy is the free atom's and the empty sheet's, less that of the deepest minimum that counts, which needn't lie on the path. A height is over the sheet's middle plane, as that lies about the atom. The solid metal is fcc Rh.", "empty_sheet": {"cell": "Zr16S31", "unstrained_lattice_constant_A": 3.678, "faces_are_alike": false, "widest_straight_channel_radius_to_the_nuclei_A": 2.06, "cell_moment_muB": {"r²SCAN+rVV10": 0.0, "HSE06+rVV10": 0.0, "rev-vdW-DF2": 0.0, "RPBE": 0.0}, "highest_filled_and_lowest_empty_level_from_the_upper_vacuum_eV": {"r²SCAN+rVV10": [-5.3, -5.15], "HSE06+rVV10": [-5.33, -5.0]}, "about": "This is the lowest form that was found from starts near the plain cut. One whose atoms have hopped to other sites could be lower.", "largest_move_as_the_opening_relaxed_A": 0.44}, "free_atom_moment_muB": {"r²SCAN+rVV10": 3.0, "HSE06+rVV10": 3.0, "rev-vdW-DF2": 3.0, "RPBE": 3.0}, "energies": {"barrier_from_above_eV": {"r²SCAN+rVV10": 1.08, "HSE06+rVV10": 0.98, "rev-vdW-DF2": 1.01, "RPBE": 1.21}, "barrier_from_below_eV": {"r²SCAN+rVV10": 1.79, "HSE06+rVV10": 1.75, "rev-vdW-DF2": 1.73, "RPBE": 1.92}, "binding_energy_eV": {"r²SCAN+rVV10": 5.65, "HSE06+rVV10": 5.4, "rev-vdW-DF2": 5.91, "RPBE": 4.86}, "top_over_the_free_atom_eV": {"r²SCAN+rVV10": -3.86, "HSE06+rVV10": -3.64, "rev-vdW-DF2": -4.18, "RPBE": -2.94}, "deepest_minimum_over_the_solid_metal_eV": {"r²SCAN+rVV10": 0.14}, "top_over_the_solid_metal_eV": {"r²SCAN+rVV10": 1.93}, "deepest_minimum_over_an_adatom_on_the_perfect_sheet_eV": {"r²SCAN+rVV10": -1.13, "HSE06+rVV10": -1.18, "rev-vdW-DF2": -0.96, "RPBE": -0.89}, "top_over_an_adatom_on_the_perfect_sheet_eV": {"r²SCAN+rVV10": 0.66, "HSE06+rVV10": 0.57, "rev-vdW-DF2": 0.77, "RPBE": 1.03}}, "agreement": {"barrier_from_above": "The 4 functionals span 0.23 eV (21% of r²SCAN+rVV10's value), and agree on the sign.", "binding_energy": "The 4 functionals span 1.05 eV (19% of r²SCAN+rVV10's value), and agree on the sign.", "top_over_the_free_atom": "The 4 functionals span 1.24 eV (32% of r²SCAN+rVV10's value), and agree on the sign."}, "rates": {"about": "log₁₀ of the passages a second of an atom at the upper landing, by Arrhenius's law with an assumed, and not calculated, attempt frequency of 10¹³ per second. It leaves out getting away on the far side, and the atom's leaving by easier ways.", "at_100_C": {"r²SCAN+rVV10": -1.6, "HSE06+rVV10": -0.2, "rev-vdW-DF2": -0.6, "RPBE": -3.3, "spread_in_decades": 3.1}, "at_400_C": {"r²SCAN+rVV10": 4.9, "HSE06+rVV10": 5.7, "rev-vdW-DF2": 5.4, "RPBE": 3.9, "spread_in_decades": 1.7}}, "landing_from_above": {"height_A": 1.77, "nearest_neighbours_A": {"S": [2.35, 2.35], "Zr": [2.67, 2.67, 2.81]}, "guest_hirshfeld_moment_muB": 0.22, "guest_bader_charge_e": -0.47, "largest_move_of_a_sheet_atom_A": 0.36, "cell_moment_muB": {"r²SCAN+rVV10": 1.0, "HSE06+rVV10": 1.0, "rev-vdW-DF2": 1.0, "RPBE": 1.0}, "highest_filled_and_lowest_empty_level_from_the_upper_vacuum_eV": {"r²SCAN+rVV10": [-5.64, -5.21], "HSE06+rVV10": [-5.77, -5.03]}}, "landing_from_below": {"height_A": -1.54, "nearest_neighbours_A": {"S": [2.29, 2.29, 2.29], "Zr": [2.74, 2.74, 2.74]}, "guest_hirshfeld_moment_muB": 0.01, "guest_bader_charge_e": -0.31, "largest_move_of_a_sheet_atom_A": 0.28, "cell_moment_muB": {"r²SCAN+rVV10": 1.0, "HSE06+rVV10": 1.0, "rev-vdW-DF2": 1.0, "RPBE": 1.0}, "about_the_moments": "On the finer k-mesh r²SCAN+rVV10 gives the cell 0.76 μB, so these moments, and the splitting of any levels, come partly from the coarser one.", "highest_filled_and_lowest_empty_level_from_the_upper_vacuum_eV": {"r²SCAN+rVV10": [-5.38, -5.23], "HSE06+rVV10": [-5.41, -5.09]}}, "top_of_the_path": {"height_A": 0.17, "nearest_neighbours_A": {"Zr": [2.5, 2.5, 2.5], "S": [2.62, 2.63, 2.63]}, "guest_hirshfeld_moment_muB": 0.07, "guest_bader_charge_e": -0.38, "largest_move_of_a_sheet_atom_A": 0.11, "cell_moment_muB": {"r²SCAN+rVV10": 1.0, "HSE06+rVV10": 1.0, "rev-vdW-DF2": 1.0, "RPBE": 1.0}, "about_the_moments": "On the finer k-mesh r²SCAN+rVV10 gives the cell 0.78 μB, so these moments, and the splitting of any levels, come partly from the coarser one.", "highest_filled_and_lowest_empty_level_from_the_upper_vacuum_eV": {"r²SCAN+rVV10": [-5.45, -5.27], "HSE06+rVV10": [-5.47, -5.12]}, "energy_of_bending_the_sheet_alone_eV": 0.4}, "path": {"about": "From above to below, in r²SCAN+rVV10, without the finer mesh. Energies count from the landing from above, and the images' include the smearing's entropy.", "steps": [{"minimum_eV": 0.0, "height_A": 1.77, "nearest_neighbours_A": {"S": [2.35, 2.35], "Zr": [2.67, 2.67, 2.81]}}, {"hop": "climbed", "top_eV": 0.26, "images_height_A": [1.77, 1.67, 1.36, 1.11, 1.01], "images_eV": [0.0, 0.03, 0.26, 0.12, 0.0], "images_cell_moment_muB": [1.0, 1.0, 1.0, 1.0, 1.0]}, {"minimum_eV": 0.0, "height_A": 1.01, "nearest_neighbours_A": {"S": [2.37, 2.43, 2.43], "Zr": [2.6, 2.6, 2.69]}}, {"hop": "climbed", "top_eV": 1.08, "images_height_A": [1.01, 1.0, 1.19, 1.48, 1.1, 0.17, -0.92, -1.54], "images_eV": [0.0, 0.21, 0.16, 0.05, 0.4, 1.08, -0.22, -0.75], "images_cell_moment_muB": [1.0, 1.0, 1.0, 1.0, 1.0, 1.0, 1.0, 1.0], "its_dips_relaxed": [{"minimum_eV": 0.04, "height_A": 1.49, "nearest_neighbours_A": {"Zr": [2.57, 2.58, 2.58]}}]}, {"minimum_eV": -0.75, "height_A": -1.54, "nearest_neighbours_A": {"S": [2.29, 2.29, 2.29], "Zr": [2.74, 2.74, 2.74]}}], "crosses_this_far_from_the_axis_A": 0.0}, "structures": {"about": "Cartesian positions in Å, from r²SCAN+rVV10, of the guest and of 24 of the sheet's atoms about its way.", "cell": [[14.714, 0.0, 0.0], [-7.357, 12.742, 0.0], [0.0, 0.0, 17.0]], "empty": ["Zr -2.12 1.22 -0.30", "S -1.79 -1.03 -1.42", "S -1.84 3.08 1.37", "S -3.85 2.22 -1.59", "Zr 0.00 -2.44 -0.30", "S 1.75 -3.13 1.37", "S 0.00 -4.44 -1.59", "Zr 2.12 1.22 -0.30", "S 3.59 0.05 1.37", "S 1.79 -1.03 -1.42", "Zr 0.00 4.25 0.01", "S 1.84 3.08 1.37", "S 0.00 2.06 -1.42", "S -1.85 5.32 -1.41", "Zr 3.68 -2.12 0.01", "S 3.68 -4.26 -1.41", "S 5.53 -1.05 -1.41", "S 3.85 2.22 -1.59", "S 1.85 5.32 -1.41", "S -3.59 0.05 1.37", "S -5.53 -1.05 -1.41", "Zr -3.68 -2.12 0.01", "S -1.75 -3.13 1.37", "S -3.68 -4.26 -1.41"], "landing_from_above": ["Rh -1.58 -0.91 1.59", "Zr -1.92 0.99 -0.25", "S -1.95 -1.13 -1.73", "S -1.83 3.07 1.36", "S -3.77 2.15 -1.51", "Zr -0.10 -2.16 -0.25", "S 1.74 -3.12 1.36", "S -0.03 -4.34 -1.51", "Zr 2.07 1.20 -0.24", "S 3.59 0.04 1.40", "S 1.80 -1.02 -1.44", "Zr -0.01 4.23 0.02", "S 1.83 3.09 1.40", "S 0.02 2.07 -1.44", "S -1.84 5.30 -1.42", "Zr 3.66 -2.13 0.02", "S 3.67 -4.25 -1.42", "S 5.52 -1.04 -1.39", "S 3.81 2.20 -1.50", "S 1.86 5.31 -1.39", "S -3.70 0.10 1.47", "S -5.53 -1.07 -1.40", "Zr -3.61 -2.08 0.05", "S -1.76 -3.25 1.47", "S -3.69 -4.25 -1.40"], "landing_from_below": ["Rh 0.00 0.00 -1.71", "Zr -2.05 1.18 -0.33", "S -1.98 -1.14 -1.60", "S -1.83 3.06 1.36", "S -3.83 2.21 -1.57", "Zr 0.00 -2.36 -0.33", "S 1.73 -3.12 1.36", "S 0.00 -4.43 -1.57", "Zr 2.05 1.18 -0.33", "S 3.56 0.06 1.36", "S 1.98 -1.14 -1.60", "Zr 0.00 4.21 -0.03", "S 1.83 3.06 1.36", "S 0.00 2.28 -1.60", "S -1.87 5.36 -1.38", "Zr 3.64 -2.10 -0.03", "S 3.70 -4.30 -1.38", "S 5.58 -1.05 -1.38", "S 3.83 2.21 -1.57", "S 1.87 5.36 -1.38", "S -3.56 0.06 1.36", "S -5.58 -1.05 -1.38", "Zr -3.64 -2.10 -0.03", "S -1.73 -3.12 1.36", "S -3.70 -4.30 -1.38"], "top_of_the_path": ["Rh -0.01 0.00 0.10", "Zr -2.15 1.24 -0.19", "S -1.84 -1.06 -1.43", "S -1.88 3.16 1.42", "S -3.88 2.24 -1.58", "Zr 0.00 -2.48 -0.20", "S 1.80 -3.20 1.41", "S 0.00 -4.48 -1.58", "Zr 2.15 1.24 -0.21", "S 3.67 0.05 1.41", "S 1.85 -1.07 -1.43", "Zr 0.00 4.22 0.02", "S 1.88 3.15 1.41", "S 0.00 2.13 -1.43", "S -1.85 5.32 -1.41", "Zr 3.65 -2.11 0.02", "S 3.69 -4.26 -1.41", "S 5.54 -1.06 -1.41", "S 3.88 2.24 -1.59", "S 1.85 5.32 -1.41", "S -3.67 0.05 1.42", "S -5.53 -1.06 -1.40", "Zr -3.65 -2.11 0.02", "S -1.79 -3.20 1.41", "S -3.69 -4.26 -1.41"]}, "run_times": ["relaxation with r²SCAN+rVV10 in our DFT code (3 atoms): 7 s on 8 vCPUs (AMD EPYC).", "starting structures, relaxed by the learned potential PET-MAD-S 1.6 (47 atoms): 32 s on 4 vCPUs (AMD EPYC).", "r²SCAN+rVV10 relaxations in our DFT code, with searches for lower electronic states, 25 runs (47 to 48 atoms): 45 to 384 s each on 16 vCPUs (AMD EPYC, Intel Xeon).", "a search for resting places and paths, by the learned potential PET-MAD-S 1.6 (48 atoms): 676 s on 8 vCPUs (AMD EPYC).", "r²SCAN+rVV10 climbing elastic band in our DFT code, with a search for lower electronic states at its top, 3 runs (48 atoms): 550 to 839 s each on 16 vCPUs (AMD EPYC, Intel Xeon).", "single points in our DFT code, with searches for lower electronic states, by r²SCAN+rVV10, rev-vdW-DF2, RPBE, 5 runs (1 to 48 atoms): 60 to 522 s each on 16 vCPUs (AMD EPYC).", "HSE06+rVV10 single point in our DFT code, started from r²SCAN+rVV10's, with searches for lower electronic states, 5 runs (1 to 48 atoms): 14 to 34 s each on one H200.", "single points in our DFT code, with searches for lower electronic states, by r²SCAN+rVV10 (47 atoms): 75 s on 16 vCPUs (AMD EPYC).", "r²SCAN+rVV10 relaxation of the solid metal in our DFT code (1 atoms): 10 s on 8 vCPUs (AMD EPYC)."]}